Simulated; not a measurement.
{"formula": "Pd3BiTe", "space_group": "P2/m", "property": "plasma frequency and Fermi velocity", "method": {"name": "r²SCAN", "program": "The DFT code and BoltzTraP2 26.3.1", "known_error": "In our tests on 28 metals, its plasma frequencies missed the measured ones by 13% in the median and were mostly too high, most of all in the magnets Fe and FeSn, at 1.7 and 2.6 times the measured."}, "notes": ["BoltzTraP2 interpolated the bands from 684 irreducible k-points. The sums over the Fermi surface are at 300 K, without spin–orbit coupling. The plasma frequency is Drude's, unscreened. All electrons are taken to have one mean free path λ, which isn't calculated. Correlations that make electrons heavier are left out."], "values": {"plasma_frequency_eV": 3.96, "rms_fermi_velocity_1e5_m_per_s": 4.76, "resistivity_times_mean_free_path_1e-16_ohm_m2": 16.1, "lowest_plasma_frequency_eV": 3.49, "highest_plasma_frequency_eV": 4.48, "resistivity_times_mean_free_path_along_best_axis_1e-16_ohm_m2": 12.6, "resistivity_times_mean_free_path_along_worst_axis_1e-16_ohm_m2": 20.4}, "structure": {"cell": {"a": 5.862, "b": 5.739, "c": 6.546, "beta": 97.68}, "sites": [["Pd", "2i", 0, 0.2512, 0], ["Pd", "2j", 0.5, 0.2574, 0], ["Pd", "2m", 0.3001, 0, 0.3121], ["Bi", "2m", 0.2166, 0, 0.7146], ["Te", "2n", 0.2864, 0.5, 0.2791]], "relaxed_in": "r²SCAN", "starting_structure": "a calculated one from the Alexandria database"}, "ground_state": {"method": "r²SCAN", "program": "dft", "energy_above_hull_meV_per_atom": 91, "magnetic_order": "none"}, "notes_on_the_results": {"notes": ["The plasma frequency is 4.48 eV at 3° from the normal to the bc plane, 3.85 along b and 3.49 at 3° from c, with a root mean square of 3.96. On their own k-mesh, these sums have 0.58 states per eV and atom at the Fermi level.", "The resistivity times λ is 12.6 × 10⁻¹⁶ Ω m² normal to the bc plane, 17.3 along b and 20.4 along c, with a harmonic mean of 16.1."]}, "run_times": {"this_property": ["r²SCAN single point with band energies, 5 runs (10 atoms, 210 k-points): from 7 s (bands at 102 k-points) to 41 s (bands at 320 k-points) on 16 vCPUs, summing to 2.1 min.", "BoltzTraP2, band interpolation and Boltzmann transport, 3 runs (10 atoms, 6 bands): from 6 s (102 irreducible k-points) to 8 s (684 irreducible k-points) on 4 vCPUs (AMD EPYC), summing to 20 s.", "Together these used 36 vCPU-minutes."]}}